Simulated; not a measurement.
{"formula": "Li3AgS2", "space_group": "Ibam", "property": "refractive index and optical absorption", "method": {"name": "r²SCAN by independent particles, moved to HSE06's gap, without excitons, local fields, phonons or spin–orbit coupling", "program": "dft", "known_error": "In our tests on 54 crystals with direct gaps over 1.2 eV, it missed the refractive index measured below the gap by 3% on average, while Abbe numbers were about a quarter too high, and absorption near the edge was often only half the measured."}, "notes": ["The onsets share the error of HSE06's gap. In our tests on 80 compounds of Cu or Ag, HSE06 missed the measured gap by 0.35 eV on average, and was usually too narrow.", "Coordinates of k are in the reciprocal axes of the conventional cell.", "The remaining notes are on the crystal's structure and ground state.", "r²SCAN puts Cu's and Ag's filled d levels too high, so such a compound's gap is typically 0.6 to 1.1 eV too narrow, and can close."], "structure": {"cell": {"a": 5.875, "b": 11.633, "c": 6.054}, "sites": [["Li", "4a", 0, 0, 0.25], ["Li", "8g", 0, 0.2647, 0.25], ["Ag", "4d", 0.5, 0, 0], ["S", "8j", 0.2108, 0.1401, 0]], "relaxed_in": "r²SCAN", "starting_structure": "a calculated one, made by putting other elements into a structure from the Materials Project or the Crystallography Open Database and relaxing it with the learned potential PET-OMat"}, "values": {"refractive_index_at_long_wavelengths": 2.17, "electronic_permittivity": 4.69, "refractive_index_at_589_nm": 2.26, "refractive_index_at_589_nm_by_polarisation": {"along a": 2.27, "along b": 2.25, "along c": 2.27}, "birefringence_at_long_wavelengths": 0.013, "birefringence_at_589_nm": 0.02, "abbe_number": 16, "onset_of_direct_absorption_at_1_per_μm_eV": 3.75, "onset_above_band_gap_eV": 0.57, "onset_of_direct_absorption_at_10_per_μm_eV": 4.24, "direct_absorption_at_589_nm_per_μm": 0, "efficiency_of_an_ideal_solar_cell_0.5_μm_thick_by_direct_absorption_percent": 1.0}, "ground_state": {"method": "r²SCAN", "program": "dft", "energy_above_hull_meV_per_atom": 8, "magnetic_order": "none"}, "notes_on_the_results": {"notes": ["Every transition is moved up by 0.51 eV, which makes the least direct gap 3.18 eV, as in HSE06. That is also its band gap.", "The transition across r²SCAN's least direct gap, at the zone-boundary point k = (0, 1, 0), is weak: its Kane energy 2|p|²/m is 0.46 eV, as a mean over polarisations (0.00 along a, 1.4 along b and 0.00 along c). The first transition at that point whose mean Kane energy is 1 eV or more lies 0.90 eV higher.", "Direct absorption that is under 1 per μm, but can still matter in a thick piece, begins at the least direct gap of 3.18 eV.", "Some polarisation reaches 1 per μm at 3.49 eV, and at 3.76 eV all of them do, a spread of 0.27 eV. By axis, it is first reached at 3.75 eV along a, 3.49 eV along b and 3.76 eV along c.", "Up to 10 eV, the mean ε₂, smoothed by 0.1 eV, has peaks of 7.5 at 4.9 eV, 8.9 at 6.3 eV and 6.1 at 8.5 eV.", "Sunlight (AM1.5G) offers 1.1 mA/cm² above the band gap of 3.18 eV, of which a film 500 nm thick on a mirror, with no reflection at its front, absorbs 0.4. With only the radiative loss of a perfect absorber with that gap, a film's efficiency would be 1.0%."]}, "run_times": {"this_property": ["HSE06 single point with band energies (12 atoms, 48 k-points, bands at 2 k-points): 18 s on 16 vCPUs (Intel Xeon).", "r²SCAN single point with independent-particle optics (12 atoms, 75 k-points, 82 bands, k·p interpolation between the k-points): 64 s on 4 vCPUs (Intel Xeon).", "r²SCAN single point with independent-particle optics (12 atoms, 75 k-points, 1 k-point for the optics, 21 empty bands): 14 s on 4 vCPUs (Intel Xeon).", "Together these used 10 vCPU-minutes."]}}